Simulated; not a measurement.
{"formula": "C14H16N8O4Pt", "space_group": "P-1", "property": "orbital make-up of the electronic states", "method": {"name": "r²SCAN+rVV10, with Löwdin's projections of the states", "program": "our DFT code", "known_error": "In our tests on 61 crystals, our DFT code and VASP agreed within 0.05 eV on a centre and 1 point on a share nine times in ten, but another choice of orbitals often changes a share by 10 to 60% of itself, and typically moves a centre by 0.1 eV, or by 0.3 for an early metal's d and 0.7 for a metal's p."}, "notes": ["Our DFT code projects the states on free atoms' orbitals, made orthogonal by Löwdin's method, and our own script averages over energy, so counts and shares are approximate.", "A shell's centre is the mean energy of the middle 80% of its filled states, over all its element's atoms, and its marks are the means around their 10% and 90% points. Its count includes its share of the bonds, so a formally empty shell has one too.", "What a shell has below the lowest energy that is counted, as in the 2s bands of N, O and F, is left out, so its count can be short.", "Energies are from the valence-band top, and states are counted down to −12 eV. A shell may have gaps between its marks, so its centre is a mean and needn't be a level. Weight in a distant band can pull a mark far out, and the centre too.", "The shares of the highest filled and the lowest empty state are means over any states that are degenerate with them. Those within 0.3 eV can differ, since a flatter band nearby can outweigh that state.", "The rest of the states lies in shells that aren't named, such as most elements' outer s, or in no orbital, as between the atoms. Most metals' empty p shells aren't projected on, so their neighbours' counts and shares take in part of that weight.", "These states are calculated without spin–orbit coupling, which would split Pt 5d.", "The remaining notes are on the crystal's structure and ground state.", "r²SCAN makes azides too stable beside N₂. So an azide can seem stable though the real one would release energy by giving off N₂.", "In a crystal of molecules, the gap in r²SCAN+rVV10 was typically 35 to 45% narrower than by G₀W₀ in our tests."], "structure": {"cell": {"a": 6.967, "b": 7.983, "c": 8.517, "alpha": 91.41, "beta": 112.32, "gamma": 101.31}, "sites": [["Pt", "1a", 0, 0, 0], ["C", "2i", 0.0172, 0.7001, 0.1918], ["C", "2i", 0.0507, 0.4337, 0.7281], ["C", "2i", 0.2587, 0.4664, 0.7397], ["C", "2i", 0.3183, 0.2161, 0.3102], ["C", "2i", 0.3179, 0.2356, 0.912], ["C", "2i", 0.3948, 0.367, 0.8348], ["C", "2i", 0.475, 0.2191, 0.4907], ["O", "2i", 0.2419, 0.0587, 0.232], ["O", "2i", 0.2709, 0.346, 0.2477], ["N", "2i", 0.1144, 0.2025, 0.896], ["N", "2i", 0.1349, 0.8426, 0.6447], ["N", "2i", 0.1549, 0.8543, 0.7849], ["N", "2i", 0.1852, 0.8616, 0.9348], ["H", "2i", 0.0597, 0.4893, 0.3399], ["H", "2i", 0.1772, 0.7327, 0.1964], ["H", "2i", 0.3159, 0.5694, 0.6772], ["H", "2i", 0.3956, 0.1422, 0.5621], ["H", "2i", 0.4166, 0.1537, 0.9869], ["H", "2i", 0.3953, 0.8387, 0.5085], ["H", "2i", 0.4401, 0.6074, 0.149], ["H", "2i", 0.4633, 0.6488, 0.4492]], "relaxed_in": "r²SCAN+rVV10", "starting_structure": "a measured one from the Crystallography Open Database"}, "values": {"filled_shells": {"Pt 5d": {"electrons_per_atom": 7.9, "centre_eV": -3.9, "lower_mark_eV": -8.3, "upper_mark_eV": -1.1}, "C 2p": {"electrons_per_atom": 2.7, "centre_eV": -5.11, "lower_mark_eV": -9.5, "upper_mark_eV": -1.7}, "O 2p": {"electrons_per_atom": 4.7, "centre_eV": -3.43, "lower_mark_eV": -7.6, "upper_mark_eV": -0.6}, "N 2p": {"electrons_per_atom": 3.2, "centre_eV": -4.96, "lower_mark_eV": -8.5, "upper_mark_eV": -0.6}, "H 1s": {"electrons_per_atom": 0.7, "centre_eV": -5.63, "lower_mark_eV": -9.8, "upper_mark_eV": -3.4}}, "shares_within_0.3_eV_of_the_valence_band_top_percent": {"N 2p": 79, "Pt 5d": 14, "O 2p": 4, "C 2p": 2, "the rest": 1}, "shares_within_0.3_eV_of_the_conduction_band_bottom_percent": {"N 2p": 50, "Pt 5d": 31, "O 2p": 8, "C 2p": 2, "H 1s": 1, "the rest": 9}, "shares_of_the_highest_filled_state_percent": {"N 2p": 80, "Pt 5d": 14, "O 2p": 3, "C 2p": 2, "the rest": 1}, "shares_of_the_lowest_empty_state_percent": {"N 2p": 50, "Pt 5d": 31, "O 2p": 7, "C 2p": 2, "H 1s": 1, "the rest": 9}}, "ground_state": {"method": "r²SCAN+rVV10", "program": "our DFT code", "energy_above_hull_meV_per_atom": 305, "magnetic_order": "none"}, "run_times": {"this_property": ["Our DFT code, r²SCAN+rVV10 single point with density of states (43 atoms, 4×4×4 k-mesh, 441-point k-mesh for the density of states): 91 s on 16 vCPUs (AMD EPYC)."]}}